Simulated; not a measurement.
{"property": "formation energy and charge levels of a defect in a 2D semiconductor or insulator", "host": "monolayer MoS₂ (2H)", "formula": "MoS2", "defect": "Sb on a site of Mo", "symbol": "Sb_Mo", "series": ["Atoms on a site of Mo, in monolayer MoS₂, with what is put in changing", "Monolayers with Sb on the site of a cation, with the host changing"], "method": "Plane-wave PAW DFT in our DFT code, on a free-standing monolayer that repeats only in its plane, with no symmetry and no vibrations. r²SCAN+rVV10 made 61 rough relaxations in a cell of 48 sites at one k-point, from different sites, remade bonds, random moves and net spins, and from the lowest neutral shapes among 120 relaxations in the learned potential PET-MAD and in another. r²SCAN+rVV10 relaxed the lowest few at each charge in the main cell of 108 sites at Γ, and HSE06, which has no dispersion here, relaxed the lowest few of those, and each charge's shape at the next. r²SCAN+rVV10 also tried HSE06's lowest. rev-vdW-DF2 relaxed only r²SCAN+rVV10's lowest, or failing that HSE06's. Each of these three functionals has its own lattice, which is held. Forces were brought under 0.025 eV/Å. The charges from −2 to +2 were tried. The screened hybrid is a single point on HSE06's structure. It is r²SCAN with a share of exact exchange that follows the sheet's calculated screening, from 6% at short range to 100% at long range. Spin–orbit coupling is only in the values that name it, which are single points with any moment along the normal. Each listed charge's lowest state in the main cell was tested by our DFT code's search for lower electronic states. A charged cell is corrected to a lone defect by our own form of the dielectric-slab correction (after Komsa and others, Phys. Rev. X 4, 031044), with r²SCAN+rVV10's static polarisabilities and the far atoms' potentials.", "lab_check_and_known_error": "This kind missed its lab check for levels, sites and ionisation energies, and passed it for the type of doping. The levels were measured by tunnelling in Mo and W dichalcogenides on substrates, while these sheets are free, and are themselves uncertain by 0.1 to 0.35 eV. With spin–orbit shifts added, HSE06's one-electron levels missed 21 measured depths by 0.30 eV on average (14% of the gap, against a mark of 10%), mostly by being shallower, and ordered 87% of clearly different pairs rightly. Its charge transition levels missed 12 by 0.29 eV (15%), the screened hybrid's by 0.27 (14%), and both ordered only 55% rightly. HSE06 had the measured type of doping in 24 of 26 cases, and the site, shape or spin in 10 of 14, some of them measured on thicker crystals, and two hosts' ionisation energies missed by 3% on average. Before doubtful measurements were set aside those were 25 of 29, 10 of 15 and, for three hosts, 6%. No formation energy was checked against a measurement. In r²SCAN+rVV10, and mostly in Mo and W dichalcogenides, a cell about twice as large moved formation energies and levels by 0.02 eV on average (under 1% of the mean energy or gap), though a shallow carrier's can move by 0.2. In that functional VASP repeated 49 formation energies to 0.02 eV on average (0.7% of their mean size), and 99 levels to under 0.01 eV (0.3% of the gap). In 59 cases from across this kind, a search with three times the starts found an HSE06 state that was over 0.1 eV lower (4% of a typical gap) at 10 of 195 charges, by up to 0.85 eV, though at none in a Mo or W dichalcogenide.", "definitions": "A defect counts as named while its guests stay near their sites and no other atom leaves its own by most of a bond. Other defects of the same atoms, such as swaps, weren't searched in full. Charge transition levels are thermodynamic, between the lowest shapes and spins found at each charge, and include the weakly screened energy of charging a sheet in vacuum. Of the band gaps, only the screened hybrid's and G₀W₀'s have that energy too, so a level just beyond another method's edge (a negative depth) can be inside a free sheet's gap. The screened hybrid's depths can be a few tenths of an eV too large, as its gap is mostly wider than G₀W₀'s and lacks spin–orbit coupling. A substrate or a dielectric would narrow the gap, and make donors and acceptors shallower. A carrier spreads over the cell if its mean weight on the outer half of the atoms is over 60% of that on all. A charge that is only such a carrier isn't counted, and a method that doesn't hold a charge has no value for its levels. A defect that is positive at mid-gap acts as a donor, and one that is negative as an acceptor, while a neutral one may still be a deep trap. There two charges are given where a level lies within 0.1 eV, and a neutral defect's spread carrier counts as given up. The screening length is 2π times the in-plane polarisability. One-electron levels are Kohn–Sham eigenvalues above that method's valence band, aligned by the far atoms with no charge correction. They're among the ten bands on either side of the last filled one, less those that spread over the cell. Without spin or spin–orbit coupling each holds two electrons. HSE06's solid reservoirs have r²SCAN+rVV10's cells, which are scaled to its own minimum unless they hold layers, chains or molecules. In a limit that is rich in one of the host's elements, the monolayer sets the other's, and no further compound is considered. A method in which the monolayer is unstable against its elements has no such limits. Heights count from the bent sheet, and nearest atoms are in Å from the defect's middle, with z along the normal. Moments are Hirshfeld's. A small v is a vacancy.", "notes": ["Sb_Mo(+1) has another spin within 0.05 eV in HSE06, so its spin is undecided.", "In HSE06 the level to the charge +2 lies well inside the valence band, and isn't listed.", "In HSE06 the level to the charge -2 lies well inside the conduction band, and isn't listed."], "host_values": {"lattice_constants_Å": {"HSE06": [3.15], "r²SCAN+rVV10": [3.172], "rev-vdW-DF2": [3.17]}, "bonds_in_HSE06_Å": {"Mo–S": [2.39]}, "band_gap_eV": {"HSE06": 2.22, "screened hybrid": 2.75, "r²SCAN+rVV10": 1.77, "rev-vdW-DF2": 1.73, "r²SCAN+rVV10 with spin–orbit coupling": 1.73, "G₀W₀ from r²SCAN, on HSE06's structure": 2.49}, "valence_band_from_the_vacuum_eV": {"HSE06": -6.38, "screened hybrid": -6.66, "r²SCAN+rVV10": -6.16, "rev-vdW-DF2": -6.16, "r²SCAN+rVV10 with spin–orbit coupling": -6.12}, "static_screening_length_in_r²SCAN+rVV10_Å": 42.2, "formation_energy_eV_per_formula_unit": {"HSE06": -2.92, "r²SCAN+rVV10": -2.78, "rev-vdW-DF2": -2.68}}, "formation_energy_when_neutral_eV": {"from solid Sb (R-3m) and bcc Mo": {"HSE06": 6.12, "r²SCAN+rVV10": 5.78, "rev-vdW-DF2": 5.68}, "on the two limits": "They are lower bounds, since a guest's own compounds with the host's elements may form first, which can raise them by several eV.", "Mo-rich, with Sb from solid Sb (R-3m)": {"HSE06": 6.12, "r²SCAN+rVV10": 5.78, "rev-vdW-DF2": 5.68}, "S-rich, with Sb from solid Sb (R-3m)": {"HSE06": 3.2, "r²SCAN+rVV10": 3.0, "rev-vdW-DF2": 3.01}}, "charge_with_the_Fermi_level_at_mid_gap": {"HSE06": "0 or -1", "screened hybrid": "0 or -1", "r²SCAN+rVV10": "0 or -1", "rev-vdW-DF2": "0 or -1"}, "charges_stable_within_the_gap": {"HSE06": [1, 0, -1], "screened hybrid": [1, 0, -1]}, "charge_transition_levels": [{"transition": "(+1/0)", "from_the_vacuum_eV": {"HSE06": -6.14, "screened hybrid": -6.12, "r²SCAN+rVV10": -6.14, "rev-vdW-DF2": -6.18, "r²SCAN+rVV10 with spin–orbit coupling": -6.14}, "above_the_valence_band_eV": {"HSE06": 0.24, "screened hybrid": 0.54, "r²SCAN+rVV10": 0.02, "rev-vdW-DF2": -0.02, "r²SCAN+rVV10 with spin–orbit coupling": -0.01}, "below_the_conduction_band_eV": {"HSE06": 1.99, "screened hybrid": 2.22, "r²SCAN+rVV10": 1.75, "rev-vdW-DF2": 1.75, "r²SCAN+rVV10 with spin–orbit coupling": 1.74}}, {"transition": "(0/-1)", "from_the_vacuum_eV": {"HSE06": -5.3, "screened hybrid": -5.28, "r²SCAN+rVV10": -5.3, "rev-vdW-DF2": -5.33, "r²SCAN+rVV10 with spin–orbit coupling": -5.29}, "above_the_valence_band_eV": {"HSE06": 1.08, "screened hybrid": 1.38, "r²SCAN+rVV10": 0.86, "rev-vdW-DF2": 0.83, "r²SCAN+rVV10 with spin–orbit coupling": 0.83}, "below_the_conduction_band_eV": {"HSE06": 1.14, "screened hybrid": 1.38, "r²SCAN+rVV10": 0.91, "rev-vdW-DF2": 0.9, "r²SCAN+rVV10 with spin–orbit coupling": 0.9}}], "agreement_of_the_methods": "HSE06, r²SCAN+rVV10 and rev-vdW-DF2 agree on the sign of the formation energy from the elements, and span 0.44 eV, or 7% of the largest. HSE06, screened hybrid, r²SCAN+rVV10 and rev-vdW-DF2 agree on its charge at mid-gap, though a level lies close to there. From the vacuum, the 4 functionals' (+1/0) levels span 0.06 eV, or 3% of HSE06's gap. From the vacuum, the 4 functionals' (0/-1) levels span 0.05 eV, or 2% of HSE06's gap.", "states": [{"charge": 1, "method": "HSE06", "net_spin_μB": 2, "structure": "One Sb lies on a site of Mo, with 6 S at 2.48 (×4) and 2.55 (×2) Å and 6 Mo at 3.24 (×2), 3.27 (×2) and 3.32 (×2) Å.", "largest_moments_μB": ["Mo 0.38", "Mo 0.38", "Mo 0.38", "Mo 0.38", "Sb 0.08", "Mo 0.06", "Mo 0.06"], "Bader_charges_e": ["Sb +1.63"], "one_electron_levels_in_the_gap_eV": {"HSE06": ["0.20: up, filled, 66% on Mo, 31% on S", "1.57: up, empty, 68% on S, 18% on Mo, 14% on Sb", "1.82: up, empty, 71% on Mo, 28% on S", "2.19: up, empty, 59% on Mo, 39% on S", "0.19: down, filled, 66% on Mo, 31% on S", "0.84: down, empty, 61% on Mo, 32% on S, 7% on Sb", "0.93: down, empty, 62% on Mo, 35% on S", "1.75: down, empty, 65% on S, 23% on Mo, 11% on Sb"], "r²SCAN+rVV10 with spin–orbit coupling": ["0.15 (×2): filled", "0.38: empty", "0.46: empty", "1.08: empty", "1.21: empty", "1.38: empty", "1.71: empty"]}, "charge_correction_eV": 0.76, "nearest_atoms": ["Sb 0.00 0.00 0.00", "S -0.01 1.94 1.55", "S -0.01 1.94 -1.55", "S 1.67 -0.98 -1.55", "S 1.67 -0.98 1.55", "S -1.76 -1.02 1.55", "S -1.76 -1.02 -1.55", "Mo 1.63 2.80 0.00", "Mo 3.24 0.01 0.00", "Mo -1.63 2.83 0.00", "Mo 1.64 -2.83 0.00", "Mo -1.71 -2.85 0.00", "Mo -3.32 -0.05 0.00"], "next_states_found": [{"higher_by_eV": {"HSE06": 0.01}, "net_spin_μB": 0, "structure": "One Sb lies on a site of Mo, with 6 S at 2.48 (×4) and 2.56 (×2) Å and 6 Mo at 3.23 (×2), 3.27 (×2) and 3.33 (×2) Å. Its moments are opposed (a broken-symmetry state), so this isn't a true gap between multiplets."}]}, {"charge": 0, "method": "HSE06", "net_spin_μB": 1, "structure": "One Sb lies on a site of Mo, with 6 S at 2.47 (×2) and 2.52 (×4) Å and 6 Mo at 3.25 (×2), 3.28 (×3) and 3.30 Å.", "largest_moments_μB": ["Mo 0.39", "Mo 0.39", "Mo 0.06"], "Bader_charges_e": ["Sb +1.64"], "one_electron_levels_in_the_gap_eV": {"HSE06": ["0.02: up, filled, 69% on Mo, 28% on S", "0.30 (×2): up, filled, 66% on Mo, 31% on S", "1.75: up, empty, 67% on S, 20% on Mo, 13% on Sb", "1.98: up, empty, 69% on Mo, 30% on S", "0.29 (×2): down, filled, 66% on Mo, 31% on S", "1.02: down, empty, 62% on Mo, 34% on S, 5% on Sb", "1.83: down, empty, 66% on S, 22% on Mo, 12% on Sb"], "r²SCAN+rVV10 with spin–orbit coupling": ["0.02: filled", "0.21 (×2): filled", "0.27 (×2): filled", "0.55: empty", "1.25: empty", "1.32: empty", "1.57: empty"]}, "nearest_atoms": ["Sb 0.00 0.00 0.00", "S 1.66 -0.96 1.54", "S 1.67 -0.96 -1.54", "S 0.00 1.99 1.54", "S 0.00 1.99 -1.55", "S -1.72 -1.00 1.55", "S -1.72 -1.00 -1.55", "Mo 1.61 -2.82 0.00", "Mo 3.25 0.01 0.00", "Mo -1.64 -2.84 0.00", "Mo 1.64 2.84 0.00", "Mo -1.60 2.88 0.00", "Mo -3.29 -0.05 0.00"]}, {"charge": -1, "method": "HSE06", "net_spin_μB": 0, "structure": "One Sb lies on a site of Mo, with 6 S at 2.50 Å and 6 Mo at 3.27 Å.", "Bader_charges_e": ["Sb +1.68"], "one_electron_levels_in_the_gap_eV": {"HSE06": ["0.36: filled, 67% on Mo, 27% on S, 6% on Sb", "0.46 (×2): filled, 64% on Mo, 34% on S", "1.96: empty, 66% on S, 21% on Mo, 12% on Sb"], "r²SCAN+rVV10 with spin–orbit coupling": ["0.32 (×2): filled", "0.38 (×2): filled", "0.46 (×2): filled", "1.44 (×2): empty"]}, "charge_correction_eV": 0.74, "nearest_atoms": ["Sb 0.00 0.00 0.00", "S -1.70 -0.98 -1.54", "S -0.01 1.96 -1.54", "S 1.70 -0.98 1.54", "S 1.70 -0.98 -1.54", "S -1.71 -0.98 1.54", "S -0.01 1.97 1.54", "Mo 3.27 0.00 0.00", "Mo 1.64 -2.83 0.00", "Mo 1.63 2.84 0.00", "Mo -1.64 -2.83 0.00", "Mo -1.64 2.84 0.00", "Mo -3.28 0.00 0.00"]}], "run_times": ["r²SCAN+rVV10 single point in our DFT code (48 atoms): 16 s on 4 vCPUs (AMD EPYC).", "r²SCAN+rVV10 rough relaxations of the search, up to eight in turn, in our DFT code, 15 runs (48 atoms): 36 to 914 s each on 4 vCPUs (AMD EPYC, Intel Xeon).", "relaxations with a learned potential, and not DFT (48 atoms): 11 s on one shared H100.", "relaxations with the learned potential PET-MAD, and not DFT (48 atoms): 125 s on 16 vCPUs (AMD EPYC).", "r²SCAN+rVV10 single point in our DFT code, 7 runs (108 atoms): 25 to 77 s each on 16 vCPUs (AMD EPYC).", "r²SCAN+rVV10 relaxation in our DFT code, 7 runs (108 atoms): 52 to 116 s each on 16 vCPUs (AMD EPYC).", "HSE06 single point in our DFT code (108 atoms): 13 s on one H200.", "HSE06 relaxation in our DFT code, 11 runs (108 atoms): 11 to 29 s each on one H200.", "HSE06 search for a lower electronic state in our DFT code, 3 runs (108 atoms): 25 to 32 s each on one H200.", "r²SCAN+rVV10 search for a lower electronic state in our DFT code, 6 runs (108 atoms): 129 to 839 s each on 16 vCPUs (AMD EPYC).", "screened hybrid single point in our DFT code (108 atoms): 22 s on one H200.", "screened hybrid single point with a search for a lower electronic state in our DFT code, 4 runs (108 atoms): 69 to 76 s each on one H200.", "rev-vdW-DF2 single point in our DFT code (108 atoms): 21 s on 16 vCPUs (AMD EPYC).", "rev-vdW-DF2 relaxation with a search for a lower electronic state in our DFT code, 5 runs (108 atoms): 78 to 163 s each on 16 vCPUs (AMD EPYC).", "r²SCAN+rVV10 spin–orbit single point in our DFT code (108 atoms): 10 s on one H200.", "r²SCAN+rVV10 spin–orbit single point with a search for a lower electronic state in our DFT code, 5 runs (108 atoms): 15 to 40 s each on one H200.", "HSE06 search for a lower electronic state in our DFT code, 2 runs (108 atoms): 32 to 39 s each on one H100.", "screened hybrid single point with a search for a lower electronic state in our DFT code (108 atoms): 32 s on one H100."]}